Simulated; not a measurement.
{"formula": "Ba2CdF6", "space_group": "Immm", "property": "refractive index and optical absorption", "method": {"name": "r²SCAN by independent particles, moved to HSE06's gap, without excitons, local fields, phonons or spin–orbit coupling", "program": "our DFT code", "known_error": "In our tests on 54 crystals with direct gaps over 1.2 eV, it missed the refractive index measured below the gap by 3% on average, while Abbe numbers were about a quarter too high, and absorption near the edge was often only half the measured."}, "notes": ["The onsets rest on HSE06's gap, which is too narrow in such halides, and leave out excitons, which lower a real edge and so take back part of that error. In our tests on five, that gap lay from 1.5 eV under the measured edge of absorption to 0.3 above it.", "The remaining notes are on the crystal's structure and ground state.", "The gap of a halide in r²SCAN is typically 25 to 35% too narrow, by our tests."], "structure": {"cell": {"a": 4.219, "b": 5.965, "c": 12.404}, "sites": [["Ba", "4i", 0, 0, 0.3374], ["Cd", "2a", 0, 0, 0], ["F", "4h", 0, 0.2797, 0.5], ["F", "8l", 0, 0.2332, 0.1519]], "relaxed_in": "r²SCAN", "starting_structure": "a calculated one from the Alexandria database"}, "values": {"refractive_index_at_long_wavelengths": 1.54, "electronic_permittivity": 2.36, "refractive_index_at_589_nm": 1.55, "refractive_index_at_589_nm_by_polarisation": {"along a": 1.54, "along b": 1.55, "along c": 1.55}, "birefringence_at_long_wavelengths": 0.003, "birefringence_at_589_nm": 0.003, "abbe_number": 80, "onset_of_direct_absorption_at_1_per_μm_eV": 7.17, "onset_above_band_gap_eV": 0.34, "onset_of_direct_absorption_at_10_per_μm_eV": 7.65, "direct_absorption_at_589_nm_per_μm": 0, "efficiency_of_an_ideal_solar_cell_0.5_μm_thick_by_direct_absorption_percent": 0.0}, "ground_state": {"method": "r²SCAN", "program": "our DFT code", "energy_above_hull_meV_per_atom": 54, "magnetic_order": "none"}, "repeats": [{"of": "an absorption spectrum", "report": ["Optical spectrum by independent particles, in VASP with r²SCAN, on the structure that r²SCAN relaxed in our DFT code, without excitons, local fields, phonons or spin–orbit coupling. It takes from our DFT code what the highest bands add to ε₁. VASP's own direct gap at our DFT code's k-point is 5.47 eV, against 5.49 in our DFT code. VASP's spectrum is moved to the first run's gaps in HSE06, which weren't repeated here.", "It gives: Kane energy of the transition across the least direct gap, 0.00 eV; photon energy at which absorption reaches 1 per μm, 7.21 eV; height of the onset of absorption above the band gap, 0.38 eV; absorption coefficient at 589 nm, 0.00 per μm; spread of the onset of absorption between polarisations, 0.26 eV; refractive index at 589 nm, 1.55; birefringence at 589 nm, 0.003; electronic permittivity by independent particles, 2.37; Abbe number, 80.8; long-wave birefringence by independent particles, 0.003; limiting solar efficiency of a film 500 nm thick, 0.0%."]}], "notes_on_the_results": {"notes": ["Every transition is moved up by 1.38 eV, which makes the least direct gap 6.87 eV, as in HSE06. The band gap in HSE06 is 6.83 eV, and without phonons nothing is absorbed between the two.", "The transition across r²SCAN's least direct gap, at Γ, is forbidden or nearly so: its Kane energy 2|p|²/m is under 0.01 eV. The first transition at that point whose mean Kane energy is 1 eV or more lies 0.45 eV higher.", "Direct absorption that is under 1 per μm, but can still matter in a thick piece, begins at the least direct gap of 6.87 eV.", "Some polarisation reaches 1 per μm at 7.08 eV, and at 7.34 eV all of them do, a spread of 0.26 eV. By axis, it is first reached at 7.34 eV along a, 7.08 eV along b and 7.29 eV along c.", "Up to 14 eV, the mean ε₂, smoothed by 0.1 eV, has peaks of 1.0 at 8.5 eV and 3.0 at 12.5 eV."]}, "run_times": {"this_property": ["Our DFT code, HSE06 single point with band energies (9 atoms, 48 k-points, bands at 4 k-points): 11 s on 16 vCPUs (Intel Xeon).", "Our DFT code, r²SCAN single point with independent-particle optics (9 atoms, 120 k-points, 60-point k-mesh for the optics, 83 bands, k·p interpolation between the k-points): 57 s on 4 vCPUs (Intel Xeon).", "Our DFT code, r²SCAN single point with independent-particle optics (9 atoms, 120 k-points, 1 k-point for the optics, 30 empty bands): 17 s on 4 vCPUs (Intel Xeon).", "Together these used 7.9 vCPU-minutes."]}}